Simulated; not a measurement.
{"formula": "GdGa", "space_group": "Cmcm", "property": "magnetic ground state among collinear orders", "method": {"name": "r²SCAN", "program": "dft", "known_error": "On compounds whose moments are Gd's in our tests, it told rightly whether a magnet has a net moment or is an antiferromagnet in 74 of 88, and gave a net moment to 14 of the 68 antiferromagnets. Its competing phases and elements may have used one too. Put on one zero, their energies agreed within 0.13 meV per atom in nine of ten, but about one magnetic run in fifty ended in another state."}, "notes": ["The moments are spins alone, and a site's is that within a sphere whose radius is about 0.4 of its atom's shortest bond.", "r²SCAN can choose the wrong magnetic order in a metal."], "caution": "Some of these results are doubtful; see the notes after them.", "structure": {"cell": {"a": 4.252, "b": 11.096, "c": 4.137}, "sites": [["Gd", "4c", 0, 0.1442, 0.25], ["Ga", "4c", 0, 0.4304, 0.25]], "relaxed_in": "r²SCAN", "starting_structure": "a calculated one from the Materials Project"}, "values": {"magnetic_order": "ferromagnetic", "kind_of_order_is_decided_in_this_method": true, "net_moment_μB_per_formula_unit": 7.66, "magnetisation_T": 1.83, "site_moments_μB": {"Gd": 7.25, "Ga": -0.04}, "spin_polarisation_at_fermi_level_percent": -16, "list_of_orders": [{"order": "parallel spins", "energy_meV_per_magnetic_atom": 0}, {"order": "spins opposed in none of the Gd–Gd pairs at 3.79 Å, all at 3.80 Å and half at 5.94 Å", "energy_meV_per_magnetic_atom": 8.4}, {"order": "spins opposed in 1/4 of the Gd–Gd pairs at 3.79 Å, 1/4 at 3.80 Å and half at 5.94 Å", "energy_meV_per_magnetic_atom": 29}, {"order": "spins opposed in half of the Gd–Gd pairs at 3.79 Å, half at 3.80 Å and half at 5.94 Å", "energy_meV_per_magnetic_atom": 55}, {"order": "spins opposed in all of the Gd–Gd pairs at 3.79 Å, none at 3.80 Å and half at 5.94 Å", "energy_meV_per_magnetic_atom": 92}]}, "measured": ["The measured magnetic order is ferromagnetic, at low temperature (quoted by Biswas et al., arXiv:2410.22504, 2024).", "The measured ordered moment of its Gd atoms is 6.7 ± 0.4 μB, at 3.6 K, by neutron diffraction, on a powder (Susilo et al., Hyperfine Interactions, 2014).", "A real order can be non-collinear, or repeat over a longer distance than any of the few arrangements that are calculated.", "An ordered moment that is measured by neutrons includes the orbital part, and in an antiferromagnet is lowered by zero-point fluctuations of the spins, while a calculated one is the spin within a sphere.", "Measured: ordered moment 6.7 μB (for Gd, 3.6 K, neutron powder diffraction)."], "ground_state": {"method": "r²SCAN", "program": "dft", "energy_above_hull_meV_per_atom": 0}, "notes_on_the_results": {"notes": ["By their coarse meshes of k-points, the list's energies can be several meV off.", "The polarisation is averaged over about 0.1 eV, and is negative since it favours the minority spin.", "Learned potentials relaxed some other structures of this formula and put them higher, and DFT didn't calculate them, so one may still be lower.", "This is the lowest state found from ten collinear starts. The list's distances and energies, per Gd, are from rougher runs with fewer k-points, on the structure relaxed from parallel spins. With the two compared states relaxed and with the full k-points, the best other state lies 6.1 meV per Gd higher. The list leaves out further states, from +70 up."]}}